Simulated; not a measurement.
{"formula": "PbVO3Cl", "space_group": "Pnma", "property": "relaxed structure and ground state", "method": {"name": "PBEsol", "program": "dft", "in_general": "The crystal is relaxed with density functional theory in a plane-wave PAW code, using PBEsol, a GGA functional, with spin. DFT starts from a learned potential's guess (PET-MAD or PET-OMat) where that lies near the starting structure, and from the starting structure too where the guess goes far. A few collinear magnetic orders are tried wherever a moment survives, and the relaxation keeps the starting symmetry unless such an order lowers it. All this is at 0 K, for perfectly ordered crystals, without zero-point energy, spin–orbit coupling, a Hubbard U or long-range dispersion forces.", "caveats": ["Spin–orbit coupling, which is left out, may narrow this gap. In our tests on 186 insulators with lead, pooled over methods from PBE and r²SCAN to hybrids and G₀W₀, it took 0.3 eV off the gap in the median, and up to 1.4."]}, "values": {"volume_Å3_per_atom": 15.68, "density_g_per_cm3": 6.03, "formation_energy_eV_per_atom": -1.926, "band_gap_eV": 2.02, "least_direct_gap_eV": 2.16, "magnetic_order": "none"}, "structure": {"cell": {"a": 10.088, "b": 5.246, "c": 7.112}, "sites": [["Pb", "4c", 0.1691, 0.25, 0.1048], ["V", "4c", 0.0269, 0.25, 0.5694], ["O", "4c", 0.1376, 0.25, 0.7333], ["O", "8d", 0.0884, 0.0075, 0.387], ["Cl", "4c", 0.3943, 0.25, 0.4463]], "relaxed_in": "PBEsol", "starting_structure": "a measured one from the Crystallography Open Database", "before_relaxation": {"space_group": "Pnma", "cell": {"a": 10.022, "b": 5.287, "c": 7.171}, "sites": [["Pb", "4c", 0.1701, 0.25, 0.1154], ["V", "4c", 0.0274, 0.25, 0.5681], ["O", "4c", 0.1401, 0.25, 0.7284], ["O", "8d", 0.0892, 0.0084, 0.3867], ["Cl", "4c", 0.3951, 0.25, 0.447]]}}, "measured": ["Measured at 153 K: a = 10.022 Å, b = 5.287 Å and c = 7.171 Å (Sahin and Emirdag-Eanes, Zeitschrift für Kristallographie - New Crystal Structures 222, 159, 2007; COD 8102966). The relaxed volume is 0.9% smaller. In the measured cell, the relaxed fractional coordinates put every atom within 0.08 Å of its measured place."], "notes_on_the_results": {"notes": ["Relaxed PbVO₃Cl: space group Pnma, 24 atoms in the primitive cell, 15.68 Å³ per atom, 6.03 g/cm³", "Neighbours: Pb has 3 O (2 at 2.51 and 1 at 2.66 Å) and 4 Cl (1 at 2.80, 2 at 2.93 and 1 at 3.33 Å) [4 more O at 3.20 to 3.39 Å]. V has 5 O (1 at 1.61, 2 at 1.81 and 2 at 1.92 Å) [VO₅ square pyramid]. O1 has 1 V at 1.61 Å and 1 Pb at 2.66 Å (V–O–Pb 143°). O2 has 2 V at 1.81 and 1.92 Å (100° apart) and 1 Pb at 2.51 Å. Cl has 4 Pb (1 at 2.80, 2 at 2.93 and 1 at 3.33 Å). The shortest V–V distance is 2.85 Å and Pb–V 3.60 Å.", "The strongest bonds, judged by their lengths, form layers, and the shortest contact between those is Pb–O at 3.20 Å.", "DFT ends in this structure both from the starting structure and from a learned potential's guess.", "Formation energy: −1.926 eV per atom, from fcc Pb (space group Fm-3m), bcc V (space group Im-3m), O₂ molecules and Cl₂ molecules.", "Magnetism: no moments survive from a start with parallel spins.", "Band gap (PBEsol): 2.02 eV, indirect, from the zone-boundary point k = (0, 0.5, 0.5) to the zone-boundary point k = (0.5, 0, 0.5). The least direct gap is 2.16 eV, at Γ. Spin–orbit coupling, which is left out, may narrow this gap. In our tests on 186 insulators with lead, pooled over methods from PBE and r²SCAN to hybrids and G₀W₀, it took 0.3 eV off the gap in the median, and up to 1.4. Here k is in the reciprocal axes of the conventional cell."]}, "run_times": {"this_calculation": ["The learned potential PET-OMat, first guess at the structure, which DFT may not use (24 atoms): 11 s on 4 vCPUs (AMD EPYC).", "PBEsol single point, 2 runs (24 atoms, 36 k-points, spin-polarised): 42 to 43 s each on 4 vCPUs (Intel Xeon).", "PBEsol relaxation, 2 runs (24 atoms): 9 s (108 k-points, 2 steps) and 13 s (36 k-points, 9 steps) on 16 vCPUs (AMD EPYC).", "PBEsol relaxation, 2 runs (24 atoms, 16 k-points): 12 s (4 steps) and 19 s (5 steps) on 4 vCPUs (AMD EPYC).", "PBEsol single point with band energies, 2 runs (24 atoms, 36 k-points): 9 s (bands at 65 k-points) and 11 s (bands at 55 k-points) on 16 vCPUs.", "PBEsol single point with band energies, 2 runs (24 atoms, 36 k-points): 9 s (bands at 4 k-points) and 11 s (bands at 16 k-points) on 4 vCPUs (AMD EPYC).", "Together these used 21 vCPU-minutes."]}}